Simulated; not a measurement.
{"formula": "CaZn2Al2", "space_group": "I4/mmm", "property": "electric field gradients and quadrupole couplings", "method": {"name": "r²SCAN", "program": "dft", "known_error": "In our tests on 74 crystals, 83 quadrupole couplings of various elements lay typically 10% from the measured ones, and within 25% four times in five, though small ones can be far off."}, "notes": ["The gradients are for atoms at rest. Vzz is the tensor's principal value of largest size. A coupling is the size of eQVzz/h, for the isotope's tabulated quadrupole moment Q (Stone, IAEA, INDC(NDS)-0833, 2021)."], "caution": "Some of these results are doubtful; see the notes after them.", "values": {"sites": {"Ca": {"Vzz_1e21_V_per_m2": 1.2, "asymmetry": 0.0, "isotope": "43Ca", "quadrupole_coupling_size_MHz": 1.18, "highest_NQR_line_MHz": 0.254}, "Zn": {"Vzz_1e21_V_per_m2": -2.55, "asymmetry": 0.0, "isotope": "67Zn", "quadrupole_coupling_size_MHz": 7.53, "highest_NQR_line_MHz": 2.26}, "Al": {"Vzz_1e21_V_per_m2": -0.89, "asymmetry": 0.0, "Vzz_axis": "along c", "isotope": "27Al", "quadrupole_coupling_size_MHz": 3.17, "highest_NQR_line_MHz": 0.951}}}, "structure": {"cell": {"a": 4.11, "c": 11.241}, "sites": [["Ca", "2a", 0, 0, 0], ["Zn", "4e", 0, 0, 0.3907], ["Al", "4d", 0, 0.5, 0.25]], "relaxed_in": "r²SCAN", "starting_structure": "a calculated one from the Materials Project"}, "ground_state": {"method": "r²SCAN", "program": "dft", "energy_above_hull_meV_per_atom": 0, "magnetic_order": "none"}, "notes_on_the_results": {"notes": ["By Löwdin's projections, Al's p orbital along the axis of Vzz holds 1.08 electrons, and the two across it 0.83 each on average. These counts move charge from anions to cations, so they compare only between sites with like neighbours, and to about 0.03 electron. They can explain a change of tens of percent in a gradient, but no smaller one.", "At Ca and Zn, a coarser mesh of k-points may change the gradient by up to a quarter, or by 0.04 × 10²¹ V/m² where it is small."]}, "run_times": {"this_property": ["r²SCAN single point with electric field gradients, 2 runs (5 atoms): 7 s (1,944 k-points) and 10 s (4,000 k-points) on 4 vCPUs (AMD EPYC).", "r²SCAN single point (5 atoms, 864 k-points): 8 s on 4 vCPUs (Intel Xeon).", "Together these used 1.7 vCPU-minutes."]}}